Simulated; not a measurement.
{"formula": "LaSc3Se6", "space_group": "P2_1/m", "property": "band gap", "method": {"name": "HSE06, without phonons or spin–orbit coupling, but for the values that name the coupling", "program": "dft", "known_error": "In our tests on 150 semiconductors to which it gave 1 to 4 eV, HSE06 missed the measured gap by 0.3 eV on average, and was up to about 1 eV too narrow in ionic ones."}, "notes": ["In our tests on 16 gaps under 4 eV, HSE06 with the coupling was 0.2 eV narrower than measured on average, and it can be 1 eV narrower in an ionic crystal."], "values": {"band_gap_eV": 1.05, "gap_type": "direct", "valence_top_at": "Γ", "conduction_bottom_at": "Γ", "least_direct_gap_eV": 1.05, "band_gap_with_spin_orbit_eV": 1.0}, "structure": {"cell": {"a": 11.262, "b": 3.996, "c": 11.454, "beta": 109.63}, "sites": [["La", "2e", 0.0533, 0.25, 0.2013], ["Sc", "2e", 0.1601, 0.25, 0.5905], ["Sc", "2e", 0.4478, 0.25, 0.3374], ["Sc", "2e", 0.6788, 0.25, 0.9974], ["Se", "2e", 0.1268, 0.25, 0.9662], ["Se", "2e", 0.3892, 0.25, 0.5555], ["Se", "2e", 0.4769, 0.25, 0.1132], ["Se", "2e", 0.7226, 0.25, 0.7661], ["Se", "2e", 0.7948, 0.25, 0.2508], ["Se", "2e", 0.9183, 0.25, 0.5851]], "relaxed_in": "r²SCAN", "starting_structure": "a calculated one from the Alexandria database"}, "ground_state": {"method": "r²SCAN", "program": "dft", "energy_above_hull_meV_per_atom": 36, "band_gap_eV": 0.68, "magnetic_order": "none"}, "notes_on_the_results": {"notes": ["The gap with spin–orbit coupling is HSE06's, less the 0.05 eV that the coupling takes from the gap in r²SCAN on this structure."]}, "run_times": {"this_property": ["HSE06 single point with band energies (20 atoms, 36 k-points, bands at 3 k-points): 37 s on 32 vCPUs (AMD EPYC).", "r²SCAN+SOC single point with band energies (20 atoms, 36 k-points, with a search for the band edges over many further k-points): 50 s on 16 vCPUs (AMD EPYC).", "Together these used 33 vCPU-minutes.", "Of these, the runs added for a study of the band edges with spin–orbit coupling (methods run: r²SCAN+SOC) used 13 vCPU-minutes.", "A calculation may also rest on runs that weren't added for it."]}}